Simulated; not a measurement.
{"formula": "Al2S3", "space_group": "Cc", "property": "refractive index and optical absorption", "method": {"name": "r²SCAN by independent particles, moved to HSE06's gap, without excitons, local fields, phonons or spin–orbit coupling", "program": "dft", "known_error": "In our tests on 54 crystals with direct gaps over 1.2 eV, it missed the refractive index measured below the gap by 3% on average, while Abbe numbers were about a quarter too high, and absorption near the edge was often only half the measured."}, "notes": ["The onsets share the error of HSE06's gap. In our tests on 150 semiconductors to which it gave 1 to 4 eV, HSE06 missed the measured gap by 0.3 eV on average, and was up to about 1 eV too narrow in ionic ones.", "Coordinates of k are in the reciprocal axes of the conventional cell.", "The remaining notes are on the crystal's structure and ground state.", "The gap in r²SCAN is typically 20 to 30% too narrow, by our tests."], "values": {"refractive_index_at_long_wavelengths": 2.15, "electronic_permittivity": 4.61, "refractive_index_at_589_nm": 2.22, "refractive_index_at_589_nm_by_polarisation": {"at 17° from a": 2.2, "along b": 2.21, "at 49° from c": 2.23}, "birefringence_at_long_wavelengths": 0.023, "birefringence_at_589_nm": 0.026, "abbe_number": 23, "onset_of_direct_absorption_at_1_per_μm_eV": 4.13, "onset_above_band_gap_eV": 0.14, "onset_of_direct_absorption_at_10_per_μm_eV": 5.04, "direct_absorption_at_589_nm_per_μm": 0, "efficiency_of_an_ideal_solar_cell_0.5_μm_thick_by_direct_absorption_percent": 0.0}, "structure": {"cell": {"a": 11.287, "b": 6.474, "c": 7.038, "beta": 121.57}, "sites": [["Al", "4a", 0, 0.0671, 0], ["Al", "4a", 0.1579, 0.4034, 0.4863], ["S", "4a", 0.0346, 0.4103, 0.1039], ["S", "4a", 0.1972, 0.0916, 0.6218], ["S", "4a", 0.3637, 0.423, 0.1167]], "relaxed_in": "r²SCAN", "starting_structure": "a calculated one from the Materials Project"}, "ground_state": {"method": "r²SCAN", "program": "dft", "energy_above_hull_meV_per_atom": 0, "magnetic_order": "none"}, "notes_on_the_results": {"notes": ["Every transition is moved up by 0.52 eV, which makes the least direct gap 4.05 eV, as in HSE06. The band gap in HSE06 is 3.99 eV, and without phonons nothing is absorbed between the two.", "The transition across r²SCAN's least direct gap, at a point near k = (0.27, 0.46, −0.07), is weak: its Kane energy 2|p|²/m is 0.12 eV, as a mean over polarisations. The first transition at that point whose mean Kane energy is 1 eV or more lies 1.97 eV higher.", "Some polarisation reaches 1 per μm at 4.08 eV, and at 4.42 eV all of them do, a spread of 0.35 eV. The first polarisation lies along b and the last perpendicular to the bc plane, 90° apart.", "Up to 11 eV, the mean ε₂, smoothed by 0.1 eV, has a peak of 9.7 at 7.7 eV."]}, "run_times": {"this_property": ["HSE06 single point with band energies (10 atoms, 3×3×3 k-mesh, bands at 10 k-points): 11 s on 16 vCPUs (AMD EPYC).", "r²SCAN single point with independent-particle optics (10 atoms, 100 k-points, 66 bands, k·p interpolation between the k-points): 46 s on 4 vCPUs (AMD EPYC).", "r²SCAN single point with independent-particle optics (10 atoms, 100 k-points, 1 k-point for the optics, 22 empty bands): 15 s on 4 vCPUs (AMD EPYC).", "Together these used 7.0 vCPU-minutes."]}}